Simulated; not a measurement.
{"formula": "VCrCoGa", "space_group": "F-43m", "property": "relaxed structure and formation energy", "method": {"name": "r²SCAN", "program": "dft", "known_error": "On magnetic metals in our tests, it missed measured formation enthalpies by 0.08 eV per atom and volumes by 2% on average. Its competing phases and elements may have used any of our builds. Put on one zero, their energies agreed within 0.13 meV per atom in nine of ten, but about one magnetic run in fifty ended in another state."}, "notes": ["A learned potential took the relaxation's first steps, and DFT finished it. No distortion of lower symmetry was looked for, except any that an order of spins or orbitals brings, so the crystal may be unstable against one.", "The hull is built from a list of measured and predicted phases of these elements, in the same method. Most of those were relaxed by a learned potential and then loosely by DFT, which in a few left the potential's cell as it was.", "In our tests the cohesive energies of 22 transition metals missed by 0.4 eV per atom on average, and a compound carries its elements' errors in proportion.", "The states at the Fermi level are averaged over about 0.1 eV.", "Our list of phases has no other structure of this formula, so none was compared.", "r²SCAN puts the magnetic metals Cr, Fe and Co too low in energy beside many of their compounds, so one that has been made can seem unstable, most of all where that element is among its competing phases. In our tests, the formation energies of CoSb, Co₂P, Zr₂Co, HfCo₂, FeGe, FeSi and Cr₃Si lay about 0.1 to 0.2 eV per atom above measured ones, but those of Pt's alloys with Cr or Fe (CrPt₃, FePt, FePt₃ and Fe₃Pt) lay about as far below.", "r²SCAN can give a metal moments that are too large, or that the real one lacks, and can choose the wrong order."], "values": {"formation_energy_eV_per_atom": -0.104, "energy_above_hull_meV_per_atom": 130, "cohesive_energy_eV_per_atom": 4.04, "band_gap_eV": 0.0, "states_at_fermi_level_per_eV_per_atom": 1.01, "unenhanced_sommerfeld_coefficient_mJ_per_K2_per_mol_of_atoms": 2.37, "density_g_per_cm3": 7.76, "volume_Å3_per_atom": 12.39, "magnetic_order": "ferrimagnetic", "kind_of_order_is_decided_in_this_method": true, "net_moment_μB_per_formula_unit": 0.99, "dimensions_of_bonding": 3, "is_polar": false, "nearest_neighbours_Å": {"Cr–Ga": 2.52, "V–Co": 2.52, "V–Cr": 2.52}, "neighbours": {"V": "4 Cr at 2.52 Å, 4 Co at 2.52 Å and 6 Ga at 2.92 Å", "Cr": "4 V at 2.52 Å, 4 Ga at 2.52 Å and 6 Co at 2.92 Å", "Co": "4 V at 2.52 Å, 4 Ga at 2.52 Å and 6 Cr at 2.92 Å", "Ga": "4 Cr at 2.52 Å, 4 Co at 2.52 Å and 6 V at 2.92 Å"}, "lowest_mixture_of_other_formulas": [{"formula": "Co2VGa", "space_group": "Fm-3m", "share_of_atoms": 0.5, "formation_energy_eV_per_atom": -0.318, "structure_is_from": "the Materials Project"}, {"formula": "VGa", "space_group": "P4/mmm", "share_of_atoms": 0.25, "formation_energy_eV_per_atom": -0.301, "structure_is_by_analogy": true}, {"formula": "Cr", "share_of_atoms": 0.25}], "energy_above_that_mixture_meV_per_atom": 130}, "structure": {"cell": {"a": 5.831}, "sites": [["V", "4a", 0, 0, 0], ["Cr", "4c", 0.25, 0.25, 0.25], ["Co", "4d", 0.75, 0.75, 0.75], ["Ga", "4b", 0.5, 0.5, 0.5]], "relaxed_in": "r²SCAN", "before_relaxation": {"source": "a calculated one from the Open Quantum Materials Database", "space_group": "F-43m", "cell": {"a": 5.802}, "sites": [["V", "4a", 0, 0, 0], ["Cr", "4c", 0.25, 0.25, 0.25], ["Co", "4d", 0.75, 0.75, 0.75], ["Ga", "4b", 0.5, 0.5, 0.5]]}}, "notes_on_the_results": {"notes": ["The formation energy is relative to bcc V, antiferromagnetic bcc Cr, ferromagnetic fcc Co (lower in r²SCAN than its usual form) and α-Ga."]}, "run_times": {"relaxation_and_ground_state": ["The learned potential PET-OMat, first guess at the structure, which DFT may not use (4 atoms): 10 s on 4 vCPUs (AMD EPYC).", "r²SCAN single point (4 atoms, 6×6×6 k-mesh, spin-polarised): 36 s on 4 vCPUs (AMD EPYC).", "r²SCAN relaxation (4 atoms, 9×9×9 k-mesh, spin-polarised, 9 steps): 18 s on 4 vCPUs (AMD EPYC).", "r²SCAN relaxation, 2 runs (spin-polarised, 6 steps): 15 s (4 atoms, 16×16×16 k-mesh) and 16 s (8 atoms, 500 k-points) on 16 vCPUs (AMD EPYC).", "r²SCAN single point, 7 runs: from 6 s (4 atoms, 1,024 k-points, light settings) to 50 s (8 atoms, 512 k-points, spin-polarised, light settings) on 4 vCPUs (AMD EPYC), summing to 2.7 min.", "r²SCAN single point, 2 runs (16 atoms, 256 k-points, spin-polarised, light settings): 14 to 17 s each on 16 vCPUs (AMD EPYC).", "r²SCAN single point with band energies, 3 runs (4 atoms, 16×16×16 k-mesh, spin-polarised): from 19 s (bands at 8 k-points) to 34 s (bands at 145 k-points) on 4 vCPUs (AMD EPYC), summing to 74 s.", "Together these used 37 vCPU-minutes."]}}